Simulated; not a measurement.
{"formula": "K3AgU3S8", "space_group": "R-3m", "property": "band gap", "method": {"name": "HSE06, without phonons or spin–orbit coupling", "program": "dft", "known_error": "We have no test on such magnets, and in our tests on four magnetic dioxides of actinides HSE06 missed the measured gap by 0.3 eV on average."}, "notes": ["The least direct gap is taken within one spin.", "HSE06's band edges were sought on its k-mesh, at points where the ground state's bands lie at or near their edges, and where its own levels pointed to a narrower gap. So a place that symmetry doesn't fix is usually taken from those bands, and is only rough.", "Spin–orbit coupling, which is left out, splits a partly filled f shell, and may change this gap markedly.", "Coordinates of k are in the reciprocal axes of the conventional cell.", "The remaining notes are on the crystal's structure and ground state.", "A partly filled 5f shell has several states in r²SCAN, and a calculation can end in one that is up to 0.1 eV per atom above the lowest, with another gap and another ranking of the magnetic orders.", "The ground state's moments on uranium are the spins alone, without the orbital moments that spin–orbit coupling brings. The real moments on uranium, and their order, may be quite different, or they may vanish.", "r²SCAN puts the filled 5f levels of uranium too high and the empty ones too low, so the real gap may be much wider than r²SCAN's.", "r²SCAN+rVV10 can choose the wrong magnetic order, or give one to a crystal that really has none."], "caution": "The crystal's structure or ground state is in some doubt; see the notes after the results.", "values": {"band_gap_eV": 2.1, "gap_type": "indirect", "valence_top_at": "zone-boundary point k = (0, 0.5, 1)", "conduction_bottom_at": "near k = (0.2, 0.2, 0)", "least_direct_gap_eV": 2.18, "least_direct_gap_at": "zone-boundary point k = (0, 0.5, 1)", "band_gap_with_spin_orbit_eV": null}, "structure": {"cell": {"a": 8.015, "c": 21.788}, "sites": [["K", "9d", 0.5, 0, 0.5], ["Ag", "3a", 0, 0, 0], ["U", "9e", 0.5, 0, 0], ["S", "6c", 0, 0, 0.264], ["S", "18h", 0.1579, 0.8421, 0.5994]], "relaxed_in": "r²SCAN+rVV10", "starting_structure": "a calculated one from the Alexandria database"}, "ground_state": {"method": "r²SCAN+rVV10", "program": "dft", "energy_above_hull_meV_per_atom": 51, "band_gap_eV": 0.55, "band_gap_with_spin_orbit_eV": 0.48, "magnetic_order": "ferromagnetic", "kind_of_order_is_decided_in_this_method": false}, "notes_on_the_results": {"notes": ["Both edges belong to the majority spin.", "HSE06 with spin–orbit coupling isn't set up here for magnets. The change that the coupling makes in r²SCAN+rVV10 would leave a gap of 2.03 eV, but what it does to this partly filled shell there needn't hold in HSE06.", "The remaining notes are on the crystal's structure and ground state.", "The magnetic order is undecided, since the lowest states are too close to rank with confidence."]}, "run_times": {"this_property": ["HSE06 single point with band energies, 2 runs (15 atoms, 25 k-points, bands at 6 k-points, spin-polarised): 8.2 to 8.6 min each on 16 vCPUs (Intel Xeon).", "PBEsol+U single point, 2 runs (15 atoms, 2×2×2 k-mesh, spin-polarised): 34 to 89 s each on 4 vCPUs (Intel Xeon).", "PBEsol+U search for the lowest filling of the orbitals (15 atoms, 2×2×2 k-mesh, spin-polarised, light settings): 8.6 min on 4 vCPUs (Intel Xeon).", "Together these used 5.2 vCPU-hours."]}}